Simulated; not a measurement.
{"formula": "Na5OsO6", "space_group": "C2/m", "property": "altermagnetism and spin splitting", "method": {"name": "r²SCAN", "program": "dft", "known_error": "Its classing of a given order agreed with a second analysis for all 137 antiferromagnets in our tests, so it is as sure as the calculated order and structure."}, "notes": ["These values belong to the calculated collinear order, which may well not be the real one, and another order would have others.", "In the calculated order, spins are opposed in all of the Os–Os pairs at 5.55 Å and in none at 5.60 Å. The real crystal's pattern can be another.", "The values leave out spin–orbit coupling.", "The remaining notes are on the crystal's structure and ground state.", "The magnetic orders were compared without spin–orbit coupling, which is strong on Os, and can change which is lowest.", "r²SCAN can choose the wrong magnetic order, or give one to a crystal that really has none."], "caution": "The crystal's structure or ground state is in some doubt; see the notes after the results.", "structure": {"cell": {"a": 5.637, "b": 9.681, "c": 5.546, "beta": 110.55}, "sites": [["Na", "2a", 0, 0, 0], ["Na", "4g", 0, 0.3234, 0], ["Na", "4h", 0, 0.1676, 0.5], ["Os", "2d", 0, 0.5, 0.5], ["O", "4i", 0.2998, 0, 0.7033], ["O", "8j", 0.2116, 0.3595, 0.717]], "relaxed_in": "r²SCAN", "starting_structure": "a calculated one from the Materials Project"}, "values": {"is_altermagnet": false, "largest_spin_moment_within_a_sphere_μB": 0.41}, "ground_state": {"method": "r²SCAN", "program": "dft", "energy_above_hull_meV_per_atom": 0, "magnetic_order": "antiferromagnetic"}, "notes_on_the_results": {"notes": ["It isn't an altermagnet, since a translation takes one spin's atoms to the other's, which makes the two spins' bands the same at every k-point. None of the orders that were searched is one.", "The remaining notes are on the crystal's structure and ground state.", "Without a U, the gap in r²SCAN of a compound with moments on an open d shell can be several times too narrow."]}}